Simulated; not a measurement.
{"formula": "Ca2Co3Ge5", "space_group": "C2/c", "property": "relaxed structure and formation energy", "method": {"name": "r²SCAN", "program": "dft", "known_error": "On magnetic metals in our tests, it missed measured formation enthalpies by 0.08 eV per atom and volumes by 2% on average. Its competing phases and elements may have used any of our builds. Put on one zero, their energies agreed within 0.13 meV per atom in nine of ten, but about one magnetic run in fifty ended in another state."}, "notes": ["A learned potential took the relaxation's first steps, and DFT finished it. No distortion of lower symmetry was looked for, except any that an order of spins or orbitals brings, so the crystal may be unstable against one.", "The hull is built from a list of measured and predicted phases of these elements, in the same method. Most of those were relaxed by a learned potential and then loosely by DFT, which in a few left the potential's cell as it was.", "In our tests the cohesive energies of 22 transition metals missed by 0.4 eV per atom on average, and a compound carries its elements' errors in proportion.", "The states at the Fermi level are averaged over about 0.1 eV.", "A label such as Co1 counts that element's sites, in the structure's order.", "The formation energy is relative to fcc Ca, ferromagnetic fcc Co (lower in r²SCAN than its usual form) and diamond Ge.", "Our list of phases has no other structure of this formula, so none was compared.", "r²SCAN puts the magnetic metals Cr, Fe and Co too low in energy beside many of their compounds, so one that has been made can seem unstable, most of all where that element is among its competing phases. In our tests, the formation energies of CoSb, Co₂P, Zr₂Co, HfCo₂, FeGe, FeSi and Cr₃Si lay about 0.1 to 0.2 eV per atom above measured ones, but those of Pt's alloys with Cr or Fe (CrPt₃, FePt, FePt₃ and Fe₃Pt) lay about as far below.", "r²SCAN can give a metal moments that are too large, or that the real one lacks, and can choose the wrong order."], "caution": "Some of these results are doubtful; see the notes after them.", "structure": {"cell": {"a": 10.962, "b": 12.039, "c": 5.676, "beta": 119.28}, "sites": [["Ca", "8f", 0.2341, 0.1397, 0.2389], ["Co", "4e", 0, 0.5075, 0.25], ["Co", "8f", 0.0935, 0.1389, 0.6155], ["Ge", "4e", 0, 0.0065, 0.25], ["Ge", "4e", 0, 0.2714, 0.25], ["Ge", "4e", 0, 0.7169, 0.25], ["Ge", "8f", 0.169, 0.409, 0.1734]], "relaxed_in": "r²SCAN", "before_relaxation": {"source": "a calculated one from the Alexandria database", "space_group": "C2/c", "cell": {"a": 11.066, "b": 12.065, "c": 5.708, "beta": 119.07}, "sites": [["Ca", "8f", 0.2319, 0.1416, 0.2371], ["Co", "4e", 0, 0.506, 0.25], ["Co", "8f", 0.0934, 0.1402, 0.6171], ["Ge", "4e", 0, 0.0073, 0.25], ["Ge", "4e", 0, 0.2748, 0.25], ["Ge", "4e", 0, 0.7131, 0.25], ["Ge", "8f", 0.1711, 0.4103, 0.1744]]}}, "values": {"formation_energy_eV_per_atom": -0.358, "energy_above_hull_meV_per_atom": 30, "cohesive_energy_eV_per_atom": 4.13, "band_gap_eV": 0.0, "states_at_fermi_level_per_eV_per_atom": 0.34, "unenhanced_sommerfeld_coefficient_mJ_per_K2_per_mol_of_atoms": 0.79, "density_g_per_cm3": 6.3, "volume_Å3_per_atom": 16.34, "magnetic_order": "antiferromagnetic", "kind_of_order_is_decided_in_this_method": false, "net_moment_μB_per_formula_unit": 0.0, "dimensions_of_bonding": 3, "is_polar": false, "nearest_neighbours_Å": {"Co–Ge": 2.33, "Ca–Ge": 2.93}, "neighbours": {"Ca": "10 Ge at 2.93 to 3.30 Å and 5 Co at 3.09 to 3.29 Å", "Co1": "6 Ge (5 at 2.41 to 2.52 and 1 at 2.84 Å), 2 Co at 2.84 Å and 2 Ca at 3.29 Å", "Co2": "5 Ge (1 at 2.33, 2 at 2.34 and 2 at 2.41 Å), 4 Ca (1 at 3.09, 2 at 3.14 and 1 at 3.19 Å) and 1 Co at 3.10 Å", "Ge1": "4 Co (2 at 2.34 and 2 at 2.41 Å), 2 Ge at 2.84 Å and 4 Ca (2 at 3.05 and 2 at 3.23 Å) [1 more Ge at 3.19 Å]", "Ge2": "3 Co (2 at 2.41 and 1 at 2.84 Å), 4 Ge (2 at 2.67 and 2 at 2.84 Å) and 4 Ca (2 at 3.04 and 2 at 3.13 Å)", "Ge3": "3 Co (2 at 2.33 and 1 at 2.52 Å), 4 Ge (2 at 2.67 and 2 at 2.84 Å) and 4 Ca (2 at 3.03 and 2 at 3.21 Å)", "Ge4": "3 Co (1 at 2.34, 1 at 2.41 and 1 at 2.42 Å), 2 Ge at 2.67 Å and 4 Ca at 2.93 to 3.30 Å"}, "shortest_distances_of_other_pairs_Å": {"Ca–Ca": 3.87}, "lowest_mixture_of_other_formulas": [{"formula": "CaCo2Ge2", "space_group": "I4/mmm", "share_of_atoms": 0.5, "formation_energy_eV_per_atom": -0.398, "structure_is_from": "the Materials Project"}, {"formula": "CaGe2", "space_group": "R-3m", "share_of_atoms": 0.3, "formation_energy_eV_per_atom": -0.56, "structure_is_from": "the Materials Project"}, {"formula": "CoGe", "space_group": "Pnma", "share_of_atoms": 0.2, "formation_energy_eV_per_atom": -0.104, "structure_is_by_analogy": true}], "energy_above_that_mixture_meV_per_atom": 30}, "notes_on_the_results": {"notes": ["The relaxed crystal is itself among the listed phases, one from Alexandria.", "The magnetic order is undecided, since the lowest states are too close to rank with confidence."]}, "run_times": {"relaxation_and_ground_state": ["The learned potential PET-OMat, first guess at the structure, which DFT may not use (20 atoms): 7 s on 4 vCPUs (AMD EPYC).", "r²SCAN single point, 11 runs: from 22 s (20 atoms, 96 k-points, light settings) to 5.8 min (40 atoms, 48 k-points, spin-polarised, light settings) on 4 vCPUs, summing to 26 min.", "r²SCAN single point, 5 runs (40 atoms, spin-polarised): from 47 s (48 k-points, light settings) to 4.8 min (144 k-points) on 16 vCPUs, summing to 10 min.", "r²SCAN single point (20 atoms, 288 k-points, spin-polarised): 4 s on one H100 GPU.", "r²SCAN relaxation (20 atoms, 144 k-points, spin-polarised, 8 steps): 7 s on one H100 GPU.", "r²SCAN relaxation (40 atoms, 60 k-points, spin-polarised, 6 steps): 3.2 min on 16 vCPUs (Intel Xeon).", "r²SCAN single point with band energies (40 atoms, 144 k-points, bands at 196 k-points, spin-polarised): 9.1 min on 16 vCPUs (Intel Xeon).", "Together these used 7.8 vCPU-hours and 11 s of an H100."]}}